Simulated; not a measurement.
{"formula": "Y2Ir3Si", "space_group": "P6_3/mmc", "property": "electric field gradients and quadrupole couplings", "method": {"name": "r²SCAN", "program": "dft", "known_error": "These runs use's own PAW data, which differ from the ground state's."}, "notes": ["The gradients are for atoms at rest. Vzz is the tensor's principal value of largest size. A coupling is the size of eQVzz/h, for the isotope's tabulated quadrupole moment Q (Stone, IAEA, INDC(NDS)-0833, 2021).", "Spin–orbit coupling is left out, which can move the gradients at and beside Ir. In our tests it moved some heavy elements' by next to nothing, and Bi's in Bi₂Se₃ by over half."], "caution": "Some of these results are doubtful; see the notes after them.", "structure": {"cell": {"a": 5.519, "c": 7.88}, "sites": [["Y", "4f", "1/3", "2/3", 0.0625], ["Ir", "6h", 0.8323, 0.6646, 0.25], ["Si", "2a", 0, 0, 0]], "relaxed_in": "r²SCAN", "starting_structure": "a calculated one from the Alexandria database"}, "values": {"sites": {"Y": {"Vzz_1e21_V_per_m2": 3.45, "asymmetry": 0.0}, "Ir": {"Vzz_1e21_V_per_m2": -23.5, "asymmetry": 0.88, "Vzz_axis": "at right angles to c", "isotope": "191Ir", "quadrupole_coupling_size_MHz": 464, "highest_NQR_line_MHz": 260}, "Si": {"Vzz_1e21_V_per_m2": -1.77, "asymmetry": 0.0}}}, "ground_state": {"method": "r²SCAN", "program": "dft", "energy_above_hull_meV_per_atom": 31, "magnetic_order": "none"}, "notes_on_the_results": {"notes": ["By Löwdin's projections in the DFT code, Ir's d orbitals hold 8.06 electrons, and dxy + dx²−y² − (dxz + dyz)/2 − dz² is +0.17, with z along the axis of Vzz. These counts move charge from anions to cations, so they compare only between sites with like neighbours, and to about 0.03 electron. A positive imbalance makes Vzz more positive, but uneven p orbitals, which aren't counted, often outweigh it.", "The gradient at Ir is less sure than the known error says.", "At Y and Si, a coarser mesh of k-points may change the gradient by up to a quarter, or by 0.04 × 10²¹ V/m² where it is small.", "Where the asymmetry is near 1, Vzz's sign and axis say little.", "The remaining notes are on the crystal's structure and ground state.", "Another structure of this formula, one from Alexandria in space group R-3m, lies 9 meV per atom below the crystal."]}, "run_times": {"this_property": ["r²SCAN single point with electric field gradients (12 atoms, 1,152 k-points): 79 s on 4 vCPUs (Intel Xeon).", "r²SCAN single point with electric field gradients on a coarser k-mesh as a check (12 atoms, 567 k-points): 36 s on 4 vCPUs (Intel Xeon).", "r²SCAN single point (12 atoms, 567 k-points): 26 s on 4 vCPUs (AMD EPYC).", "Together these used 9.4 vCPU-minutes."]}}